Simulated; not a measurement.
{"formula": "La5RuAg2", "space_group": "Pbam", "property": "optical response and colour of a metal", "method": {"name": "r²SCAN", "program": "dft", "known_error": "In our tests on 21 metals, its reflectance near 633 nm missed the measured one by 4 percentage points in the median, but by 19 to 28 in copper, TiN and AuAl₂, and in an earlier test by 38 in VN."}, "notes": ["The spectrum is that of independent particles, without local fields or spin–orbit coupling. The free electrons' damping isn't calculated, but taken as 0.1 eV. The transitions between bands are smeared by 0.1 eV, and their lifetimes, which would smooth peaks and dips, are left out.", "A reflectance is a flat surface's at normal incidence, and the colour is that of its mirror reflection in daylight. They and ε are means over polarisations. The film is free-standing and has that mean ε, and the sunlight is AM1.5G. The sphere is far smaller than the wavelength, and a value for a range is a mean over photon energy.", "r²SCAN puts the filled d bands of Ag too high, so any transitions from them begin too low, in a true metal by some tenths of an eV. r²SCAN misplaces the f levels of La, so the transitions from or to them are unreliable.", "The lowest plasmon is taken as the first energy at which ε₁ rises through zero with an ε₂ under 2, or under 5 if that zero is sharp. The strongest peak of energy loss can lie far higher. Over 8 eV ε₁ often grazes zero, so the plasmon can be many eV wide, and another zero could have counted. Its energy hasn't been tested against measurement."], "structure": {"cell": {"a": 8.089, "b": 12.004, "c": 4.922}, "sites": [["La", "2a", 0, 0, 0], ["La", "4g", 0.1429, 0.3033, 0], ["La", "4h", 0.1857, 0.5769, 0.5], ["Ru", "2c", 0, 0.5, 0], ["Ag", "4h", 0.0785, 0.8372, 0.5]], "relaxed_in": "r²SCAN", "starting_structure": "a calculated one from the Alexandria database"}, "values": {"unscreened_plasma_energy_of_free_electrons_eV": 2.28, "least_unscreened_plasma_energy_over_polarisations_eV": 1.97, "polarisation_of_plasmon_and_onset": "along c", "lowest_plasmon_eV": 11.03, "interband_onset_eV": null, "reflectance_percent": {"450 nm": 48, "550 nm": 57, "633 nm": 58, "650 nm": 58}, "permittivity_at_633_nm": {"ε1": -4.7, "ε2": 19}, "interband_ε2": {"0.5 eV": 87, "0.75 eV": 54, "1 eV": 36, "1.25 eV": 30, "1.5 eV": 26, "2 eV": 18, "3 eV": 11, "5 eV": 5.3}, "plasmonic_quality_−ε1/ε2_at_633_nm": 0.25, "colour_CIELAB": {"L*": 80, "a*": -1, "b*": 8, "C*": 8}, "sunlight_absorbed_by_an_opaque_piece_percent": 40, "daylight_through_a_10_nm_film_percent": 28, "width_of_hyperbolic_range_eV": 0.0, "absorption_of_a_small_sphere_in_water_um2_per_um3": {"400 to 700 nm": 20, "700 to 1350 nm": 5.3}, "mean_interband_ε2_from_800_to_2500_nm": 43}, "ground_state": {"method": "r²SCAN", "program": "dft", "energy_above_hull_meV_per_atom": 9, "magnetic_order": "none"}, "notes_on_the_results": {"notes": ["The free electrons' plasma energy is 2.28 eV (2.0 along a, 2.1 along b and 2.7 along c). The plasmon is given for light polarised along c, where the crystal conducts best. That polarisation's ε₁ first rises through zero at 2.82 eV, but with an ε₂ of 9.1 that is too damped to count as a plasmon. The lowest zero that is sharp, or has little loss, is the plasmon at 11.03 eV.", "For light polarised along c, the ε₂ of the transitions between bands is already over 1 at 0.3 eV, the lowest energy that is looked at, so no onset is given. A clear window, in which it stays under 1 just above the plasmon, is looked for only where the plasmon lies under 5 eV.", "At 633 nm, depending on the polarisation, it reflects 60% along a, 58% along b and 57% along c, a contrast of 3 points.", "The absorption of a small sphere of it in water has no strong, clear peak between 0.5 and 5 eV, but rises to 96 μm² per μm³ by 5 eV. The sphere's plasmon needs ε₁ near −3.5 and a small ε₂.", "From 2.83 eV to 3.05 eV, ε₁ is negative for one polarisation and positive for another, and that is the widest of several such stretches. But to count as hyperbolic it has to be larger in size than ε₂ in both, and no such range is 0.05 eV wide. Within that stretch it comes nearest at 2.92 eV, where ε is −2.4 + 11i along a, −3.2 + 12i along b and 0.42 + 9.8i along c."]}, "run_times": {"this_property": ["r²SCAN single point with independent-particle optics (16 atoms, 126 k-points, 63-point k-mesh for the optics, 369 bands, k·p interpolation between the k-points): 87 s on 16 vCPUs (AMD EPYC)."]}}